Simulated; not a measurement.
{"material": "3 layers of InSe, stacked as AbbA CaaC AbbA, in a vertical field", "series": ["3 layers of InSe, stacked as AbbA CaaC AbbA: the vertical field changes"], "method": "Plane-wave PAW DFT in VASP, for free-standing layers, in r²SCAN+rVV10, rev-vdW-DF2 and LDA at 380 eV and 9×9 k-points. Each method's structures were relaxed with no field or carriers, and their atoms are held, so only the electrons respond. A uniform field is applied across the layers, with a dipole correction. The stated field is the one in the vacuum, which is D/ε₀, and is positive upward. HSE06 gives single points on the r²SCAN+rVV10 structures, at 350 eV and 6×6 k-points. Levels are generalised Kohn–Sham ones, on the mesh and the lines of symmetry, or for HSE06 on its mesh and at the main method's edges and valleys. There is no spin or spin–orbit coupling. Each layer's type of structure is assumed, and it may never have been made in that form. The FFT grids are set by hand, so that compared runs share them, and VASP warns wherever one is under its accurate size.", "definitions": "A stacking's letters are its planes' sites from the bottom, with capitals for the anions and a space between layers. The potential's step is the electrostatic potential in the vacuum above less that below, and so is positive where the dipole points up. Here the applied field's own drop is taken out, so the step has the layers' own dipole and the induced one. The screened thickness is the step's slope against the field, which for a uniform slab is its thickness times 1 − 1/ε. A gap is null where it wasn't calculated, or where the vacuum's own levels come near the conduction edge. Each list runs over the stated points.", "known_errors": ["The response to a field wasn't checked against measurements. With no field, r²SCAN+rVV10's steps are 10% off measured ones in bilayers and 20% in thicker stacks, for BN and dichalcogenides. It puts MoS₂'s above those of WS₂, MoSe₂ and WSe₂, where the one study of all four puts it lowest.", "With the atoms held, the lattice's own response is missing.", "Band edges and gaps weren't checked against measurements. These methods' gaps, HSE06's included, are usually under a free layer's quasiparticle gap."], "fields_V_per_nm": [-2, -1, -0.4, 0, 0.4, 1, 2], "stack": {"potential's_step_mV": {"r²SCAN+rVV10": [-4323.7, -2161.4, -864.5, 0.0, 864.5, 2161.5, 4323.6], "rev-vdW-DF2": [-4482.5, -2239.7, -895.9, 0.0, 895.9, 2239.6, 4481.5], "LDA": [-4378.7, -2190.6, -876.2, 0.0, 876.2, 2190.6, 4382.9], "HSE06": [-4289.6, null, null, 0.0, null, null, 4289.6]}, "screened_thickness_A": {"r²SCAN+rVV10": 21.62, "rev-vdW-DF2": 22.41, "LDA": 21.9, "HSE06": 21.45}, "gap_eV": {"r²SCAN+rVV10": [1.168, 1.263, 1.292, 1.297, 1.292, 1.263, 1.168], "rev-vdW-DF2": [0.669, 0.709, 0.72, 0.723, 0.72, 0.709, 0.669], "LDA": [0.768, 0.802, 0.813, 0.815, 0.813, 0.802, 0.768], "HSE06": [1.489, null, null, 1.632, null, null, 1.489]}}, "r²SCAN+rVV10_structure_of_the_stack": {"cell_A": [[3.4685, -2.0026, 0.0], [3.4685, 2.0026, 0.0], [0.0, 0.0, 37.0]], "fractional_positions": {"Se": "0.0000 0.0000 0.1989; 0.0000 0.0000 0.3434; 0.6667 0.6667 0.4278; 0.6667 0.6667 0.5722; 0.0000 0.0000 0.6566; 0.0000 0.0000 0.8011", "In": "0.3333 0.3333 0.2334; 0.3333 0.3333 0.3088; 0.0000 0.0000 0.4623; 0.0000 0.0000 0.5377; 0.3333 0.3333 0.6912; 0.3333 0.3333 0.7666"}}, "run_times": ["r²SCAN+rVV10 relaxation in VASP, 2 runs (4 atoms): 139 to 314 s each on 8 vCPUs (AMD EPYC, Intel Xeon).", "r²SCAN+rVV10 relaxation in VASP (12 atoms): 748 s on 16 vCPUs (AMD EPYC).", "r²SCAN+rVV10 single point and bands in a field in VASP, 6 runs (12 atoms): 364 to 1,702 s each on 32 vCPUs (AMD EPYC, Intel Xeon).", "r²SCAN+rVV10 single point and bands in VASP (12 atoms): 334 s on 32 vCPUs (Intel Xeon).", "rev-vdW-DF2 relaxation in VASP, 2 runs (4 to 12 atoms): 170 to 413 s each on 8 vCPUs (AMD EPYC).", "rev-vdW-DF2 single point and bands in a field in VASP, 6 runs (12 atoms): 212 to 1,145 s each on 16 vCPUs (AMD EPYC, Intel Xeon).", "rev-vdW-DF2 single point and bands in VASP (12 atoms): 159 s on 16 vCPUs (Intel Xeon).", "LDA relaxation in VASP, 2 runs (4 to 12 atoms): 49 to 335 s each on 8 vCPUs (AMD EPYC).", "LDA single point and bands in a field in VASP, 6 runs (12 atoms): 150 to 578 s each on 16 vCPUs (AMD EPYC, Intel Xeon).", "LDA single point and bands in VASP (12 atoms): 253 s on 16 vCPUs (AMD EPYC).", "HSE06-D3(BJ) single point in VASP, 3 runs (12 atoms): 1,007 to 1,210 s each on 32 vCPUs (AMD EPYC)."]}